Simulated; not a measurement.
{"formula": "Ba2AuIn3", "space_group": "Cm", "property": "magnetic moments under pressure", "method": {"name": "r²SCAN, from cells of slightly less and more volume with the shape and atoms relaxed, at 0 K", "program": "dft", "known_error": "In our tests of r²SCAN on three strongly magnetic metals, the net moment's fall with pressure was within 12% of the measured one in two of them, but three times too small in YFe₂, and in 29 crystals whose d ln m/d ln V was 1 or more, another meta-GGA found no magnetic order in half, and typically differed by a factor of two in the rest."}, "notes": ["The values leave out spin–orbit coupling."], "caution": "Some of these results are doubtful; see the notes after them.", "values": {"log_moment_slope_with_log_volume": null, "hydrostatic_bulk_modulus_GPa": 36.0}, "structure": {"cell": {"a": 11.936, "b": 5.065, "c": 8.398, "beta": 132.63}, "sites": [["Ba", "2a", 0, 0, 0], ["Ba", "2a", 0.0992, 0, 0.6064], ["Au", "2a", 0.3846, 0, 0.5894], ["In", "2a", 0.388, 0, 0.2086], ["In", "2a", 0.7057, 0, 0.0204], ["In", "2a", 0.7246, 0, 0.4076]], "relaxed_in": "r²SCAN", "starting_structure": "a calculated one from the Materials Project"}, "ground_state": {"method": "r²SCAN", "program": "dft", "energy_above_hull_meV_per_atom": 40, "magnetic_order": "ferromagnetic", "kind_of_order_is_decided_in_this_method": false}, "notes_on_the_results": {"notes": ["With 2% less and more volume (steps of 0.02 in ln V), and the shape and atoms relaxed, in the same magnetic order, the pressure changes by +0.77 and −0.68 GPa, which is a bulk modulus of 36.0 GPa. Each 1% of volume changes a by 0.44%, b by 0.16% and c by 0.32%, and the angles too.", "The integral of the spin density's size, which is 0.06 μB per atom, changes by +11.72% when squeezed and by −21.36% when stretched. Those make no single slope, as where the spin state changes. The squeezed side alone gives a d ln m/d ln V of −5.86 and the stretched side −10.68, and neither counts as a result.", "The remaining notes are on the crystal's structure and ground state.", "The magnetic order is undecided, since no order with opposed spins was tried. DFT often gives a metal weak moments that the real one lacks, so this one's may not be real."]}, "run_times": {"this_property": ["r²SCAN relaxation in a fixed cell, 9 runs (6 atoms, 500 k-points, spin-polarised): from 39 s to 2.1 min (both of those: 4 steps) on 16 vCPUs, summing to 11 min."]}}